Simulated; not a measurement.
{"formula": "Ca3AlSb3", "space_group": "Pnma", "property": "Bader charges", "method": {"name": "r²SCAN+rVV10, with Bader's analysis of the density", "program": "our DFT code", "known_error": "In our tests on over 100 crystals, our DFT code's and VASP's mean charges of an element differed by 0.01 e in the median, and by about 0.3 e at most, in perchlorates, where our DFT code's match a calculation with all the electrons."}, "notes": ["A Bader charge is not an oxidation state: in a salt it's usually smaller, and in an alloy it also counts how the atoms share the space.", "Our own script averages the atoms' charges, and gives any maximum of the density on a bond between two like atoms of a non-metal or metalloid to those atoms.", "The values leave out spin–orbit coupling.", "The remaining notes are on the crystal's structure and ground state.", "Without spin–orbit coupling, a narrow gap in r²SCAN+rVV10 of a compound of Sb, Te, Hg or Tl can be too wide as well as too narrow.", "With spin–orbit coupling a gap in r²SCAN+rVV10 is usually too narrow, so it needn't be nearer the real one than the gap without."], "caution": "The crystal's structure or ground state is in some doubt; see the notes after the results.", "structure": {"cell": {"a": 12.851, "b": 4.486, "c": 14.225}, "sites": [["Ca", "4c", 0.0597, 0.25, 0.111], ["Ca", "4c", 0.2723, 0.25, 0.2797], ["Ca", "4c", 0.3492, 0.25, 0.9956], ["Al", "4c", 0.0667, 0.25, 0.7029], ["Sb", "4c", 0.0402, 0.25, 0.3509], ["Sb", "4c", 0.1128, 0.25, 0.8898], ["Sb", "4c", 0.2556, 0.25, 0.6194]], "relaxed_in": "r²SCAN+rVV10", "starting_structure": "a calculated one from the Materials Project"}, "values": {"mean_charges_e": {"Ca": 1.41, "Al": 1.57, "Sb": -1.94}, "mean_basin_volumes_Å3": {"Ca": 15.3, "Al": 11.1, "Sb": 49.4}}, "ground_state": {"method": "r²SCAN+rVV10", "program": "our DFT code", "energy_above_hull_meV_per_atom": 0, "magnetic_order": "none"}, "notes_on_the_results": {"notes": ["The remaining notes are on the crystal's structure and ground state.", "The ground state's band edges weren't searched for again with spin–orbit coupling, so its gap with that may be too wide."]}, "run_times": {"this_property": ["Our DFT code, r²SCAN+rVV10 single point with Bader charges (28 atoms, 60 k-points): 25 s on 16 vCPUs (AMD EPYC)."]}}